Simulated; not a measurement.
{"formula": "RbTiO(PO4)", "space_group": "Pna2_1", "property": "the elastic constants, and the bulk, shear and Young's moduli", "method": {"name": "small strains, starting from the crystal as relaxed in r²SCAN", "program": "our DFT code", "run_in": "r²SCAN", "as_run": ["Our DFT code strained the relaxed crystal, in r²SCAN."], "in_general": "The cell is strained slightly along each independent direction, its atoms are relaxed, and the elastic constants are read from the stresses, in the ground state's own method and magnetic order. The moduli are Hill's means for a dense polycrystal at 0 K. They say how a perfect crystal gives at first, and nothing of when it yields or breaks. Our DFT code, VASP or ABINIT gives the forces and stresses, and our own scripts fit the constants to them. Outside our DFT code they also relax the atoms, and they correct VASP's stress for its cutoff."}, "notes": ["Our DFT code strained the relaxed crystal, in r²SCAN."], "structure": {"cell": {"a": 12.981, "b": 6.525, "c": 10.551}, "sites": [["Rb", "4a", 0.1064, 0.1912, 0], ["Rb", "4a", 0.1165, 0.7828, 0.2487], ["Ti", "4a", 0.1287, 0.4986, 0.5675], ["Ti", "4a", 0.2466, 0.7622, 0.817], ["P", "4a", 0.0004, 0.3351, 0.3123], ["P", "4a", 0.1799, 0.0029, 0.5602], ["O", "4a", 0.0138, 0.4804, 0.4244], ["O", "4a", 0.0139, 0.5388, 0.6894], ["O", "4a", 0.095, 0.8035, 0.8337], ["O", "4a", 0.0978, 0.203, 0.292], ["O", "4a", 0.1133, 0.1922, 0.5887], ["O", "4a", 0.1141, 0.8136, 0.5301], ["O", "4a", 0.2208, 0.4589, 0.4306], ["O", "4a", 0.2227, 0.5511, 0.6837], ["O", "4a", 0.249, 0.4596, 0.1742], ["O", "4a", 0.2488, 0.5438, 0.9449]], "relaxed_in": "r²SCAN", "starting_structure": "a measured one from the Crystallography Open Database"}, "values": {"bulk_modulus_in_GPa": 90, "shear_modulus_in_GPa": 55, "Young's_modulus_in_GPa": 137}, "notes_on_the_results": {"notes": ["Elastic constants in GPa (atoms relaxed under strains of about 1%, x along a and y in the plane of a and b): C₁₁ = 166, C₁₂ = 44.8, C₁₃ = 50.1, C₂₂ = 163, C₂₃ = 59.5, C₃₃ = 171, C₄₄ = 57.8, C₅₅ = 56.1, C₆₆ = 48.0.", "A polycrystal, by Hill's mean: bulk modulus 89.8 GPa, shear modulus 55.2 GPa, Young's modulus 137 GPa, Poisson's ratio 0.24."]}, "run_times": {"this_calculation": ["Our DFT code, r²SCAN relaxation in a fixed cell for the elastic constants, 7 runs (64 atoms, 24 k-points): from 34 s (2 steps) to 5.2 min (7 steps) on 16 vCPUs, summing to 15 min."]}}